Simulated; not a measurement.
{"formula": "MgSc2O4", "space_group": "Fd-3m", "property": "Seebeck coefficient against doping and temperature", "of": {"carriers": "holes"}, "method": {"name": "Boltzmann equation at a constant relaxation time, on HSE06's bands with spin–orbit coupling, as our own script fitted them to its levels and r²SCAN's", "program": "The DFT code and BoltzTraP2 26.3.1", "known_error": "In our only tests with gaps over 1 eV in r²SCAN, on three oxides and TiCoSb, whose gaps reach 2.2 eV, it fell short of all 14 measured coefficients, typically by a third."}, "notes": ["BoltzTraP2 interpolated the bands from 52 k-points that symmetry leaves distinct, and misses further points near the edges by about 2 meV.", "Each mass is that of one parabolic band with as many holes and the same conductivity or Seebeck coefficient.", "While one sign of carrier conducts, the coefficient depends on how the relaxation time changes with energy, and not on its length. The second set of values has scattering in proportion to the density of states, which in doped crystals missed measurements by more, nearly always falling short, and sometimes had the wrong sign.", "Doping only moves the Fermi level in the static crystal's bands, which is crude at 10²¹ per cm³. Phonon drag and polarons are left out, and whether the crystal can be so doped or so heated isn't calculated.", "The remaining notes are on the crystal's structure and ground state.", "The gap in r²SCAN is typically 20 to 30% too narrow, by our tests."], "caution": "Some of these results are doubtful; see the notes after them.", "values": {"net_doping_per_cm3": [1e+18, 1e+19, 1e+20, 1e+21], "seebeck_coefficient_microvolt_per_K": {"300 K": [730, 532, 337, 161], "600 K": [828, 629, 432, 239], "900 K": [871, 673, 475, 278]}, "seebeck_coefficient_with_scattering_by_density_of_states_microvolt_per_K": {"300 K": [647, 450, 258, 101], "600 K": [759, 560, 364, 179], "900 K": [821, 623, 425, 234]}, "conductivity_over_relaxation_time_1e18_per_ohm_m_s": {"300 K": [0.0097, 0.097, 0.97, 9.5], "600 K": [0.0087, 0.087, 0.87, 8.5], "900 K": [0.0076, 0.076, 0.76, 7.5]}, "fermi_level_below_the_valence_band_top_eV": {"300 K": [-0.15, -0.09, -0.03, 0.05], "600 K": [-0.36, -0.24, -0.12, 0.01], "900 K": [-0.6, -0.42, -0.24, -0.05]}, "conductivity_mass_in_electron_masses": {"300 K": [2.9, 2.9, 2.9, 3.0], "600 K": [3.2, 3.2, 3.2, 3.3], "900 K": [3.7, 3.7, 3.7, 3.8]}, "seebeck_mass_in_electron_masses": {"300 K": [6.2, 6.2, 6.3, 6.8], "600 K": [6.6, 6.7, 6.7, 6.7], "900 K": [6.2, 6.2, 6.2, 6.2]}, "highest_power_factor_over_relaxation_time_1e10_W_per_m_K2_s": {"300 K": 25, "600 K": 48, "900 K": 58}, "doping_at_that_power_factor_per_cm3": {"300 K": 1e+21, "600 K": 1e+21, "900 K": 1e+21}, "seebeck_coefficient_at_that_power_factor_microvolt_per_K": {"300 K": 161, "600 K": 239, "900 K": 278}, "gap_of_these_bands_eV": 5.71}, "structure": {"origin_choice": 2, "cell": {"a": 8.746}, "sites": [["Mg", "8a", 0.125, 0.125, 0.125], ["Sc", "16d", 0.5, 0.5, 0.5], ["O", "32e", 0.2588, 0.2588, 0.2588]], "relaxed_in": "r²SCAN", "starting_structure": "a calculated one from the Alexandria database"}, "ground_state": {"method": "r²SCAN", "program": "dft", "energy_above_hull_meV_per_atom": 45, "magnetic_order": "none"}, "notes_on_the_results": {"notes": ["The bands are r²SCAN's, corrected by a fit to HSE06's own levels at 34 k-points. Near the edges the fit misses a point that is left out of it by about 1 meV, on average.", "The bands have a gap of 5.71 eV, against a gap of 4.44 eV in r²SCAN with spin–orbit coupling.", "Within 0.3 eV of their top, the valence bands have maxima at Γ (one valley, shared by 2 bands), at Γ (one valley, 0.04 eV lower) and at L (4 valleys, 0.25 eV lower). Valleys with a barrier of under 15 meV between them count as one.", "The highest power factor is sought among the dopings of 10¹⁷ to 10²¹ per cm³ that give the coefficient the carriers' own sign, and leave the Fermi level within 0.5 eV of the gap. At 300, 600 and 900 K it is still rising at one of those limits."]}, "run_times": {"this_property": ["r²SCAN+SOC single point with band energies, 3 runs (14 atoms, 4×4×4 k-mesh): from 8 s (bands at 16 k-points) to 12 s (bands at 53 k-points) on 16 vCPUs (AMD EPYC), summing to 31 s.", "r²SCAN+SOC single point with band energies (14 atoms, 4×4×4 k-mesh, bands at 4 k-points): 9 s on 4 vCPUs (AMD EPYC).", "Gaussian-process model of a hybrid's correction to the bands, 3 runs: 1 to 2 s each on 4 vCPUs (AMD EPYC), summing to 4 s.", "HSE06+SOC single point with band energies, 2 runs (14 atoms, 3×3×3 k-mesh, light settings): 34 s (bands at 12 k-points) and 53 s (bands at 18 k-points) on 16 vCPUs (AMD EPYC).", "BoltzTraP2, band interpolation and Boltzmann transport (14 atoms, 12 bands, 52 irreducible k-points): 8 s on 4 vCPUs (AMD EPYC).", "BoltzTraP2, band interpolation and search for valleys (14 atoms, 12 bands, 52 irreducible k-points): 3 s on 4 vCPUs (AMD EPYC).", "Together these used 33 vCPU-minutes."]}}